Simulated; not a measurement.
{"formula": "Cu2ZnSiS4", "space_group": "Pmn2_1", "property": "point defect", "of": {"defect": "Zn on Cu's site"}, "method": {"name": "HSE06 supercell at one k-point, with the atoms held where r²SCAN left them after a search in PBEsol, and corrected for its size", "program": "VASP 6.6.1, with our DFT code for the band gap and the permittivities, and pydefect 0.10.1 for the correction", "known_error": "This sort of defect wasn't checked systematically, but donors' levels deeper than 0.1 eV were 0.3 eV from measured ones on average, and anion vacancies' 0.5 eV."}, "notes": ["Charges from +1 to −1 were calculated, in a supercell of 64 atoms whose images lie 11.5 Å apart. There, at one mean-value k-point, away from Γ, VASP relaxed ten defect structures with PBEsol, and then, with r²SCAN, the best at each charge that the defect held. A relaxation stops, often at its first step in the second functional, once it is predicted to gain under 4 meV more in the first or 8 meV in the second, and that gain is counted. One that runs out of steps may have up to 50 meV left. The size correction (after Kumagai and Oba) uses a static permittivity of 8.2 to 9.2 by axis.", "Only the nearest neighbours are listed, so longer bonds may be left out.", "The remaining notes are on the crystal's structure and ground state.", "r²SCAN puts Cu's and Ag's filled d levels too high, so such a compound's gap is typically 0.6 to 1.1 eV too narrow, and can close."], "caution": "Some of these results are doubtful; see the notes after them.", "values": {"host_band_gap_eV": 2.67, "stable_charges": [1, -1], "further_charges_may_be_stable": true, "transition_levels": [{"charges": "+1/-1", "above_valence_band_eV": 2.48, "below_conduction_band_eV": 0.19}]}, "structure": {"cell": {"a": 7.311, "b": 6.41, "c": 6.116}, "sites": [["Cu", "4b", 0.248, 0.1717, 0], ["Zn", "2a", 0, 0.3483, 0.4908], ["Si", "2a", 0, 0.6702, 0.9897], ["S", "2a", 0, 0.3553, 0.8738], ["S", "2a", 0, 0.6804, 0.3405], ["S", "4b", 0.2371, 0.8341, 0.8712]], "relaxed_in": "r²SCAN", "starting_structure": "a measured one from the Crystallography Open Database"}, "ground_state": {"method": "r²SCAN", "program": "our DFT code", "energy_above_hull_meV_per_atom": 0, "magnetic_order": "none"}, "notes_on_the_results": {"notes": ["VASP then ran HSE06 on four of the defect's structures and on the perfect cell, with the atoms held. Those are the states that were stable in r²SCAN or might become so, and the hybrid hasn't tested any other charge. The valence-band top is the perfect cell's highest level, moved by r²SCAN's step from its k-point to the true top, and the gap of 2.7 eV is HSE06's by our DFT code.", "As the Fermi level rises through the gap, the defect's charge goes from +1 to −1. (+1/−1) lies 2.48 eV above the valence-band top and 0.19 eV below the conduction-band bottom. It takes more than one electron at once (negative U), and there the charge 0 lies 0.15 eV higher by a hydrogen-like estimate.", "Counting from the valence-band top, the study from r²SCAN's energies, in the same gap, has (+1/0) at 2.42 eV; (0/−1) unsettled at 2.45 eV. That study's energy at a charge of 0 isn't plain r²SCAN's, whose self-interaction tends to spread a carrier. The trapped electron's energy is taken from its orbital, as calculated in the same structure without that carrier. Not all of that study's levels are settled.", "At a charge of +1, it has 4 S at 2.34 Å, where Cu had 4 S at 2.27 to 2.30 Å. At a charge of −1, it has 1 Zn at 2.38 Å, 3 S at 2.39 to 2.48 Å and 1 Cu at 2.68 Å, where Cu had 4 S at 2.27 to 2.30 Å, and lies 1.5 Å off the site.", "A charge of 0 came out stable in r²SCAN, and here its energy is only an estimate, so the level that skips it may be false.", "HSE06 often makes so wide a gap too narrow, by a few tenths of an eV or, in the widest, by over 2 eV, so levels may lie further from one edge or both than is given, and one just inside the true gap may be missed.", "Another form of this crystal is 2 meV per atom lower, so this one may be unstable to a distortion that this supercell can't hold."]}, "run_times": {"this_property": ["Our DFT code, r²SCAN single point (16 atoms, 36 k-points): 14 s on 4 vCPUs (AMD EPYC).", "Our DFT code, HSE06 single point with band energies (16 atoms, 36 k-points, bands at 1 k-point): 91 s on 16 vCPUs (AMD EPYC).", "Our DFT code, r²SCAN single point with band energies (16 atoms, 64 k-points, bands at 4 k-points): 20 s on 4 vCPUs (AMD EPYC).", "Our DFT code, r²SCAN DFPT Γ-point phonons, permittivity and Born charges with their ground state (16 atoms, 54 k-points, 54-point k-mesh for the density and further k-points of its own for the field's response): 68 s on 16 vCPUs (AMD EPYC).", "pydefect, finite-size charge corrections, 14 runs: 1 to 3 s each on 4 vCPUs, summing to 29 s.", "Its runs, timed or not, include those on the perfect crystal, and the semilocal search for the defect's structures."]}}